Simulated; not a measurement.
{"formula": "RbInI4", "space_group": "R3c", "property": "orbital make-up of the electronic states", "method": {"name": "r²SCAN+rVV10, with Löwdin's projections of the states", "program": "our DFT code", "known_error": "In our tests on 61 crystals, our DFT code and VASP agreed within 0.05 eV on a centre and 1 point on a share nine times in ten, but another choice of orbitals often changes a share by 10 to 60% of itself, and typically moves a centre by 0.1 eV, or by 0.3 for an early metal's d and 0.7 for a metal's p."}, "notes": ["Our DFT code projects the states on free atoms' orbitals, made orthogonal by Löwdin's method, and our own script averages over energy, so counts and shares are approximate.", "A shell's centre is the mean energy of the middle 80% of its filled states, over all its element's atoms, and its marks are the means around their 10% and 90% points. Its count includes its share of the bonds, so a formally empty shell has one too.", "Energies are from the valence-band top, and states are counted down to −17 eV. A shell may have gaps between its marks, so its centre is a mean and needn't be a level. Weight in a distant band can pull a mark far out, and the centre too.", "The shares of the highest filled and the lowest empty state are means over any states that are degenerate with them. Those within 0.3 eV can differ, since a flatter band nearby can outweigh that state.", "The rest of the states lies in shells that aren't named, such as most elements' outer s, or in no orbital, as between the atoms. Most metals' empty p shells aren't projected on, so their neighbours' counts and shares take in part of that weight.", "These states are calculated without spin–orbit coupling, which would split I 5p, In 5p and Rb 4p.", "The remaining notes are on the crystal's structure and ground state.", "The gap of a halide in r²SCAN+rVV10 is typically 25 to 35% too narrow, by our tests.", "With spin–orbit coupling a gap in r²SCAN+rVV10 is usually too narrow, so it needn't be nearer the real one than the gap without."], "caution": "The crystal's structure or ground state is in some doubt; see the notes after the results.", "values": {"filled_shells": {"Rb 4p": {"electrons_per_atom": 6.0, "centre_eV": -9.81, "lower_mark_eV": -9.9, "upper_mark_eV": -9.7}, "In 5s": {"electrons_per_atom": 1.0, "centre_eV": -5.52, "lower_mark_eV": -11.8, "upper_mark_eV": -4.5}, "In 5p": {"electrons_per_atom": 1.6, "centre_eV": null, "lower_mark_eV": null, "upper_mark_eV": -1.5}, "I 5p": {"electrons_per_atom": 5.3, "centre_eV": -1.12, "lower_mark_eV": -2.8, "upper_mark_eV": -0.3}}, "shares_within_0.3_eV_of_the_valence_band_top_percent": {"I 5p": 98, "the rest": 1}, "shares_within_0.3_eV_of_the_conduction_band_bottom_percent": {"I 5p": 48, "In 5s": 42, "In 5p": 1, "the rest": 9}, "shares_of_the_highest_filled_state_percent": {"I 5p": 99, "the rest": 1}, "shares_of_the_lowest_empty_state_percent": {"I 5p": 41, "In 5s": 37, "the rest": 22}}, "structure": {"cell": {"a": 24.139, "c": 9.738}, "sites": [["Rb", "18b", 0.0084, 0.2145, 0], ["In", "18b", 0.0136, 0.1996, 0.5226], ["I", "18b", 0.0392, 0.115, 0.3934], ["I", "18b", 0.0448, 0.4928, 0.3423], ["I", "18b", 0.0607, 0.3876, 1.001], ["I", "18b", 0.1997, 0.4444, 0.3611]], "relaxed_in": "r²SCAN+rVV10", "starting_structure": "a measured one from the Crystallography Open Database"}, "ground_state": {"method": "r²SCAN+rVV10", "program": "our DFT code", "energy_above_hull_meV_per_atom": 0, "magnetic_order": "none"}, "notes_on_the_results": {"notes": ["Part of In 5p lies far down, among the s bands, which pull its lower mark down to −11.4 eV, and can pull its centre too, which comes out at −4.53 eV, so neither is given as a value.", "The highest energy at which Rb 4p holds most of the states is −9.73 eV, and the next band begins 4.95 eV above that.", "The remaining notes are on the crystal's structure and ground state.", "Learned potentials relaxed some other structures of this formula and put them higher, and DFT didn't calculate them, so one may still be lower.", "The ground state's band edges weren't searched for again with spin–orbit coupling, so its gap with that may be too wide."]}, "run_times": {"this_property": ["Our DFT code, r²SCAN+rVV10 single point with density of states (36 atoms, 3×3×3 k-mesh, 7×7×7 k-mesh for the density of states): 20 min on 16 vCPUs (Intel Xeon)."]}}